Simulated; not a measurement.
{"formula": "BaTaH7", "space_group": "P2_1", "property": "refractive index and optical absorption", "method": {"name": "r²SCAN by independent particles, moved to HSE06's gap, without excitons, local fields, phonons or spin–orbit coupling", "program": "dft", "known_error": "In our tests on 54 crystals with direct gaps over 1.2 eV, it missed the refractive index measured below the gap by 3% on average, while Abbe numbers were about a quarter too high, and absorption near the edge was often only half the measured."}, "notes": ["The onsets share the error of HSE06's gap. In our tests on 150 semiconductors to which it gave 1 to 4 eV, HSE06 missed the measured gap by 0.3 eV on average, and was up to about 1 eV too narrow in ionic ones.", "The remaining notes are on the crystal's structure and ground state.", "The gap in r²SCAN is typically 20 to 30% too narrow, by our tests."], "caution": "Some of these results are doubtful; see the notes after them.", "values": {"refractive_index_at_long_wavelengths": 2.25, "electronic_permittivity": 5.04, "refractive_index_at_589_nm": 2.43, "refractive_index_at_589_nm_by_polarisation": {"at 24° from a": 2.18, "at 46° from c": 2.33, "along b": 2.75}, "birefringence_at_long_wavelengths": 0.34, "birefringence_at_589_nm": 0.572, "abbe_number": null, "onset_of_direct_absorption_at_1_per_μm_eV": 2.57, "onset_above_band_gap_eV": 0.54, "onset_of_direct_absorption_at_10_per_μm_eV": 2.91, "direct_absorption_at_589_nm_per_μm": 0.059, "efficiency_of_an_ideal_solar_cell_0.5_μm_thick_by_direct_absorption_percent": 10.9}, "structure": {"cell": {"a": 5.737, "b": 5.157, "c": 7.026, "beta": 111.79}, "sites": [["Ba", "2a", 0.1418, 0, 0.2967], ["Ta", "2a", 0.4089, -0.0136, 0.8743], ["H", "2a", 0.0869, 0.0024, 0.8783], ["H", "2a", 0.1949, 0.8054, 0.6532], ["H", "2a", 0.2508, 0.2135, 0.6581], ["H", "2a", 0.2863, 0.3797, 0.9505], ["H", "2a", 0.3587, 0.7545, 0.0709], ["H", "2a", 0.4341, 0.466, 0.3134], ["H", "2a", 0.4955, 0.6398, 0.8537]], "relaxed_in": "r²SCAN", "starting_structure": "a guess, made by putting other elements into another crystal's structure, and relaxing or resizing it with learned potentials"}, "ground_state": {"method": "r²SCAN", "program": "dft", "energy_above_hull_meV_per_atom": 0, "magnetic_order": "none"}, "notes_on_the_results": {"notes": ["Every transition is moved up by 0.54 eV, which makes the least direct gap 2.05 eV, as in HSE06. That is also its band gap, to within 0.02 eV.", "The transition across r²SCAN's least direct gap, at Γ, is forbidden or nearly so: its Kane energy 2|p|²/m is under 0.01 eV. No transition at that point up to 3.0 eV higher has a mean Kane energy of 1 eV.", "Direct absorption that is under 1 per μm, but can still matter in a thick piece, begins at the least direct gap of 2.05 eV.", "Some polarisation reaches 1 per μm at 2.51 eV, and at 2.97 eV all of them do, a spread of 0.46 eV. The first polarisation lies along b and the last along a, 90° apart.", "Up to 9 eV, the mean ε₂, smoothed by 0.1 eV, has peaks of 4.7 at 3.3 eV and 5.4 at 7.2 eV.", "Light of 589 nm lies above the direct gap, so the index there is the real part of a complex one, which we haven't tested and which can change fast with the wavelength. The mean index rises by 0.2288 from 656 to 486 nm, for an Abbe number of 6.3, which doesn't count, since the crystal absorbs at or near those wavelengths.", "Sunlight (AM1.5G) offers 13.9 mA/cm² above the band gap of 2.03 eV, of which a film 500 nm thick on a mirror, with no reflection at its front, absorbs 6.9. With only the radiative loss of a perfect absorber with that gap, a film's efficiency would be 10.9%."]}, "run_times": {"this_property": ["HSE06 single point with band energies (18 atoms, 72 k-points, bands at 2 k-points): 15 s on 16 vCPUs (AMD EPYC).", "r²SCAN single point with independent-particle optics (18 atoms, 100 k-points, 50-point k-mesh for the optics, 96 bands, k·p interpolation between the k-points): 72 s on 4 vCPUs (Intel Xeon).", "r²SCAN single point with independent-particle optics (18 atoms, 100 k-points, 1 k-point for the optics, 45 empty bands): 32 s on 4 vCPUs (Intel Xeon).", "Together these used 11 vCPU-minutes."]}}